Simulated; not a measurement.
{"formula": "Mn2Pd2PtAu2", "space_group": "C2/m", "property": "magnetic ground state among collinear orders", "method": {"name": "r²SCAN", "program": "dft", "known_error": "On metals of V to Ni other than oxides and halides in our tests, it told rightly whether a magnet has a net moment or is an antiferromagnet in 82 of 96, made strong magnets' net moments 14% too large on average, and gave moments to 13 of 22 that have no magnetic order. Its competing phases and elements may have used any of our builds. Put on one zero, their energies agreed within 0.13 meV per atom in nine of ten, but about one magnetic run in fifty ended in another state."}, "notes": ["The moments are spins alone, and a site's is that within a sphere whose radius is about 0.4 of its atom's shortest bond.", "The values with spin–orbit coupling rest on a further run, with no atom moved and the spins started along c. All the others leave it out.", "Plain r²SCAN's moments in the antiferromagnetic metals that we tested were about right where the measured ones are large, but 1 to 2 μB too high where those are about 2 μB or less. Plain r²SCAN also gives moments, small or large, to many metals that have no magnetic order."], "caution": "Some of these results are doubtful; see the notes after them.", "values": {"magnetic_order": "antiferromagnetic", "kind_of_order_is_decided_in_this_method": true, "net_moment_μB_per_formula_unit": 0.0, "site_moments_μB": {"Mn": [4.15, -4.15], "Pt": [0.07, -0.07], "Au": [0.03, -0.03]}, "with_spin_orbit": {"sizes_of_spin_moments_μB": {"Mn": 4.14}}, "without_it_on_the_same_k_points": {"sizes_of_spin_moments_μB": {"Mn": 4.15}}, "list_of_orders": [{"order": "the ground state's order (spins opposed in all of the Mn–Mn pairs at 2.97 Å, none at 3.71 Å and all at 4.90 Å)", "energy_meV_per_magnetic_atom": -79}, {"order": "spins opposed in all of the Mn–Mn pairs at 2.97 Å, none at 3.71 Å and none at 4.90 Å", "energy_meV_per_magnetic_atom": -73}, {"order": "spins opposed in all of the Mn–Mn pairs at 2.97 Å, all at 3.71 Å and none at 4.90 Å", "energy_meV_per_magnetic_atom": -27}, {"order": "spins opposed in half of the Mn–Mn pairs at 2.97 Å, none at 3.71 Å and half at 4.90 Å", "energy_meV_per_magnetic_atom": -19.6}, {"order": "parallel spins", "energy_meV_per_magnetic_atom": 0}]}, "structure": {"cell": {"a": 8.658, "b": 4.012, "c": 6.414, "beta": 100.35}, "sites": [["Mn", "4i", 0.29, 0, 0.8567], ["Pd", "4i", 0.421, 0, 0.2675], ["Pt", "2a", 0, 0, 0], ["Au", "4i", 0.1405, 0, 0.4278]], "relaxed_in": "r²SCAN", "starting_structure": "a calculated one from the Alexandria database"}, "ground_state": {"method": "r²SCAN", "program": "dft", "energy_above_hull_meV_per_atom": 55}, "notes_on_the_results": {"notes": ["By their coarse meshes of k-points, the list's energies can be several meV off.", "The crystal's relaxation moved far from the starting structure.", "Spins are opposed in all of the Mn–Mn pairs at 2.89 Å and in none at 3.77 Å. The spins form alternating (010) layers, 2.0 Å apart.", "This is the lowest state found from 17 collinear starts. The list's distances and energies, per Mn, are from rougher runs with fewer k-points, on the structure relaxed from parallel spins. With the two compared states relaxed and with the full k-points, this state lies 88 meV per Mn below parallel spins. The list leaves out further states, from −19.3 up."]}}